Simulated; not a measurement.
{"material": "amorphous TeO₂", "defect": "C in place of O", "method": "These results are calculated by density functional theory, in the hybrid HSE06 unless a key names another functional. The film is modelled by 6 periodic cells, with no surface, which were chosen from 8 for a low energy and a wide gap. First the learned potential PET-MAD-S 1.6 quenched them from the melt at about 50 K/ps, with springs to keep hot anions from pairing. r²SCAN then aged each by keeping whichever of over 100 local disturbances lowered it, and r²SCAN+rVV10 relaxed it to zero stress. Plain r²SCAN then relaxed its atoms once more. Each site is a random O atom of a cell. The film only relaxes about the defect, and isn't melted or annealed with it, so an impurity that was there during growth may be bonded otherwise. Our plane-wave PAW DFT code relaxed each charge at fixed volume and spin, first in r²SCAN (500 eV) from distorted starts and from the neighbouring charges' structures, and then in HSE06 (450 eV) from the best of those, at Γ. Spin–orbit coupling and zero-point motion are left out. Charged cells have Kumagai and Oba's correction, and vertical levels that of Gake et al., both in our own code, with the film's dielectric constants from perturbation theory in r²SCAN, at Γ in one to three of its cells.", "known_error": "In our tests, mostly on vacancies, H and main-group guests in oxides and nitrides, a site's thermodynamic level in HSE06 moved by 0.05 eV in VASP at the same structures (root mean square), by 0.2 in a cell four times as large, and by 0.2 with 60% more starts, which moved a mean of six sites by 0.1. Most hardly moved, and a few by 1 eV or more. Those starts moved HSE06's vertical levels by 0.4 eV, and formation energies in both HSE06 and r²SCAN by 0.2, apart from two sites in Si₃N₄. Where we compared them, HSE06's gaps of such cells lay from about 1.5 eV under measured ones (SiO₂ and AlN) to about 1 over (Nb₂O₅), so whether a level near an edge is in a real film's gap isn't settled.", "check_against_measurements": "In HSE06, eleven vertical levels in amorphous oxides were 0.9 eV from measured absorption, photoemission and detrapping energies (root mean square), which misses our bar of 0.6, though an absorption also has the attraction that these leave out. The error in a change was 1.2 eV, against 2.1 for predicting none. HSE06's thermodynamic levels in two silicate glasses failed against redox potentials in melts: under 80% of pairs were in order, and changes were worse than predicting none. A melt compensates each charge and these cells don't, and the errors follow the defect's charge, by about 1 eV for each unit.", "definitions": "A level is the Fermi level at which two relaxed charges are equal in energy, whatever barrier lies between them. A vertical level keeps the atoms of its first charge, and has no attraction between electron and hole. Each method's edges are its own highest filled and lowest empty levels of the same cell with nothing added. They can be tail states, and they and the film's own traps can lie on the miscoordinated atoms that a fast quench leaves. U is the level at which a charge gains an electron less that at which it loses one. It is given only at sites where every carrier is on or beside the defect, so its mean needn't be the difference of the mean levels. A carrier counts as spread if under about half of it lies in a sphere of 15 atoms' volume. So small a cell can't hold a shallow, hydrogen-like state. A state with no unpaired electron is spin-restricted. Each method has its own state of each charge, which is the lowest that it found, except that one with a spread carrier has to be 0.7 eV lower to count, and one with a carrier trapped elsewhere 0.5 eV. Charges that weren't tried can be lower, as the film itself can trap further carriers. A bond is any contact within 0.45 Å of the covalent radii's sum that no third atom bridges at over 80°. Formation energies have the Fermi level at the method's own valence edge, and exchange atoms with graphite and O₂ molecules. They leave out what the glass itself gained, where undoing the defect shows a gain. An atom's spin or share is that in its Voronoi cell.", "charges_tried": ["+2", "+1", "0", "−1", "−2"], "site": "2 of 6", "place_angstrom": [6.28, 2.93, 11.0], "bonds_of_the_O_that_was_there_in_r2scan": "Te at 1.95, Te at 1.96 Å", "the_host_cells_atoms_by_number_of_bonds_in_r2scan": {"O": {"1": 3, "2": 61, "3": 4}, "Te": {"3": 4, "4": 23, "5": 7}}, "structure_before_relaxing_made_from_the_r2scan_host": {"lattice_angstrom": [[11.875, -0.274, -0.096], [-0.276, 11.321, -0.369], [-0.094, -0.368, 12.148]], "positions_angstrom": {"O1": [9.17, 8.44, 3.34], "O2": [10.8, 4.76, 4.4], "O3": [7.98, 9.29, 10.76], "O4": [1.72, 1.35, 4.71], "O5": [10.44, 8.82, 9.7], "O6": [8.08, 7.05, 5.63], "O7": [1.74, 7.91, 6.35], "O8": [5.51, 1.97, 8.51], "O9": [10.52, 5.66, -0.03], "O10": [5.07, 6.72, 0.19], "O11": [9.37, 10.06, 1.0], "O12": [4.17, 10.46, 2.33], "O13": [7.7, 7.61, 0.22], "O14": [1.58, 10.62, 2.7], "O15": [9.9, 0.14, 11.17], "O16": [0.99, 3.22, 6.39], "O17": [2.23, 3.52, 2.5], "O18": [8.88, -0.44, 8.78], "O19": [7.36, 4.9, 0.74], "O20": [0.76, 5.77, 2.8], "O21": [0.25, 9.66, 0.37], "O22": [8.53, 2.53, 0.25], "O23": [11.3, 3.49, 1.81], "O24": [9.16, 2.51, 4.29], "O25": [6.37, 0.88, 1.3], "O26": [0.35, 1.1, 0.58], "O27": [8.55, 2.21, 9.59], "O28": [0.3, 5.45, 7.47], "O29": [3.61, 11.14, 4.86], "O30": [8.28, 4.85, 3.25], "O31": [1.96, 0.86, 10.49], "O32": [6.3, 7.31, 8.41], "O33": [2.4, 10.84, -0.3], "O34": [9.06, -0.07, 3.71], "O35": [6.24, 4.85, 7.01], "O36": [5.52, 9.55, 0.29], "O37": [9.56, 2.47, 6.93], "O38": [11.2, 7.95, 7.11], "O39": [9.17, 9.71, 5.78], "O40": [3.91, 3.78, 5.82], "O41": [6.52, 9.47, 6.56], "O42": [0.54, 4.77, 10.27], "O43": [11.07, 10.39, 7.67], "O44": [6.29, 0.84, 3.87], "O45": [3.74, 2.68, 10.6], "O46": [1.04, 10.4, 5.82], "O47": [3.45, 1.93, 0.84], "O48": [1.85, 7.15, 0.04], "O49": [6.03, 10.06, 9.38], "O50": [10.93, 2.6, 11.46], "O51": [3.94, 6.44, 6.24], "O52": [4.9, 3.08, 2.72], "O53": [6.54, 3.3, 4.79], "O54": [8.67, 6.76, 9.83], "O55": [5.05, 7.75, 4.2], "O56": [4.21, 10.77, 7.48], "O57": [4.13, 5.55, 2.65], "O58": [2.5, 7.72, 3.89], "O59": [6.91, 4.81, 9.49], "O60": [3.84, 7.98, 10.49], "O61": [1.45, 7.14, 9.38], "O62": [10.05, 4.32, 8.85], "O63": [6.67, 6.88, 2.59], "O64": [2.94, 1.52, 7.27], "O65": [0.37, 8.28, 2.51], "O66": [1.61, 5.4, 5.06], "O67": [11.09, 0.78, 5.24], "Te68": [2.08, 4.7, 6.76], "Te69": [0.09, 4.82, 0.13], "Te70": [6.03, 10.66, 1.96], "Te71": [0.67, 7.16, 4.13], "Te72": [8.23, 6.32, 1.64], "Te73": [4.78, 7.26, 2.29], "Te74": [3.58, 8.12, 5.48], "Te75": [1.05, 1.15, 6.46], "Te76": [11.56, 5.77, 9.03], "Te77": [0.85, 9.36, 7.4], "Te78": [3.68, 0.81, 11.28], "Te79": [3.72, 3.85, 1.44], "Te80": [10.1, 9.98, 2.67], "Te81": [9.26, 0.92, 5.47], "Te82": [10.19, 2.45, 8.7], "Te83": [7.76, 8.7, 4.92], "Te84": [10.34, 1.6, 0.57], "Te85": [5.13, 3.48, 9.51], "Te86": [4.66, 0.97, 6.77], "Te87": [5.34, 4.9, 5.34], "Te88": [9.64, 9.16, 7.8], "Te89": [7.59, 5.99, 8.17], "Te90": [9.02, 4.38, 4.88], "Te91": [9.47, 8.36, -1.06], "Te92": [6.72, 2.46, 2.99], "Te93": [8.04, -0.22, 10.44], "Te94": [0.83, -0.55, 11.47], "Te95": [0.47, 3.98, 3.51], "Te96": [8.08, 3.63, 11.23], "Te97": [1.73, 9.13, 1.4], "Te98": [5.32, 9.12, 7.94], "Te99": [5.81, 7.73, 11.31], "Te100": [2.72, 6.45, 10.64], "Te101": [3.21, 0.54, 3.6], "C102": [6.28, 2.93, 11.0]}}, "gap_in_hse06_ev": 3.9, "gap_in_r2scan_ev": 3.06, "levels": [{"charges": "+2/+1", "above_valence_edge_in_hse06_ev": 1.66, "below_conduction_edge_in_hse06_ev": 2.23, "above_valence_edge_in_r2scan_ev": 1.16, "notes_on_hse06": ["Here a carrier lies mainly on the film's atoms beyond the defect's first neighbours at charge +1, in a trap that the film has anyway or that the defect made."]}, {"charges": "+1/0", "above_valence_edge_in_hse06_ev": 1.14, "below_conduction_edge_in_hse06_ev": 2.75, "above_valence_edge_in_r2scan_ev": 0.74, "notes_on_hse06": ["Here a carrier lies mainly on the film's atoms beyond the defect's first neighbours at charge +1 and 0, in a trap that the film has anyway or that the defect made."]}, {"charges": "0/−1", "above_valence_edge_in_hse06_ev": 3.01, "below_conduction_edge_in_hse06_ev": 0.88, "above_valence_edge_in_r2scan_ev": 2.41, "notes_on_hse06": ["Here a carrier lies mainly on the film's atoms beyond the defect's first neighbours at charge 0 and −1, in a trap that the film has anyway or that the defect made."]}, {"charges": "−1/−2", "above_valence_edge_in_hse06_ev": 2.17, "below_conduction_edge_in_hse06_ev": 1.72, "above_valence_edge_in_r2scan_ev": 1.79, "notes_on_hse06": ["Here a carrier lies mainly on the film's atoms beyond the defect's first neighbours at charge −1 and −2, in a trap that the film has anyway or that the defect made."]}, {"charges": "+2/0", "above_valence_edge_in_hse06_ev": 1.4, "below_conduction_edge_in_hse06_ev": 2.49, "above_valence_edge_in_r2scan_ev": 0.95, "notes_on_hse06": ["Here a carrier lies mainly on the film's atoms beyond the defect's first neighbours at charge 0, in a trap that the film has anyway or that the defect made."]}, {"charges": "0/−2", "above_valence_edge_in_hse06_ev": 2.59, "below_conduction_edge_in_hse06_ev": 1.3, "above_valence_edge_in_r2scan_ev": 2.1, "notes_on_hse06": ["Here a carrier lies mainly on the film's atoms beyond the defect's first neighbours at charge 0 and −2, in a trap that the film has anyway or that the defect made."]}], "states_in_hse06": [{"charge": "+2", "unpaired_electrons": 0, "carriers": "on or beside the defect", "lowest_of_the_charges_tried_at_fermi_levels": "below 1.40 eV", "formation_energy_in_r2scan_ev": -0.14, "correction_included_in_hse06_ev": 0.19, "bonds_of_the_added_C": "O at 1.21, O at 1.30, O at 1.35 Å", "new_bonds_between_anions": ["O8–C102 at 1.21 Å", "O31–C102 at 1.30 Å", "O45–C102 at 1.35 Å"], "shortest_new_or_shortened_unbridged_contacts_between_the_films_cations": ["Te78–Te85 at 2.97 Å", "Te85–Te96 at 3.19 Å"], "other_minima": [{"uncorrected_energy_over_this_in_hse06_ev": 0.14, "unpaired_electrons": 0}], "unpaired_electrons_tried_in_either_method": [0, 2], "starts": {"HSE06": 2, "r²SCAN": 25}, "largest_force_ev_per_angstrom": 0.038, "relaxed_positions_of_atoms_that_moved_over_0.15_angstrom": {"O1": [8.9, 8.51, 3.23], "O3": [8.02, 9.38, 10.89], "O5": [10.54, 8.9, 9.86], "O6": [9.06, 6.69, 5.38], "O8": [1.75, 2.8, 9.24], "O9": [9.96, 5.2, -0.02], "O11": [9.68, 10.2, 1.1], "O16": [1.14, 3.19, 6.25], "O17": [2.16, 3.53, 2.21], "O18": [9.05, -0.47, 8.81], "O21": [0.39, 9.6, 0.18], "O24": [8.87, 2.54, 4.35], "O25": [6.12, 0.66, 0.81], "O28": [0.2, 5.2, 7.58], "O29": [3.71, 11.01, 4.74], "O30": [8.06, 4.91, 3.48], "O31": [2.86, 1.17, 10.25], "O32": [7.04, 7.84, 7.51], "O33": [2.53, 10.93, -0.34], "O35": [6.28, 5.1, 6.82], "O36": [5.42, 9.27, 0.41], "O38": [11.39, 7.9, 7.29], "O39": [9.3, 9.47, 5.76], "O40": [3.78, 3.89, 5.85], "O41": [5.98, 10.14, 6.35], "O42": [0.33, 4.96, 10.52], "O43": [11.28, 10.34, 7.74], "O44": [6.23, 0.9, 3.57], "O45": [3.8, 3.21, 9.93], "O47": [3.78, 2.0, 0.63], "O49": [6.15, 10.24, 9.22], "O50": [11.13, 2.5, 11.53], "O53": [6.29, 3.2, 4.95], "O54": [8.68, 6.94, 9.77], "O55": [4.98, 7.79, 4.05], "O56": [3.86, 10.57, 7.65], "O57": [4.0, 5.6, 2.56], "O59": [5.98, 5.97, 9.5], "O60": [3.81, 7.83, 10.44], "O62": [9.97, 4.3, 9.02], "O63": [6.55, 6.88, 2.49], "O64": [3.02, 1.37, 7.04], "Te69": [-0.14, 4.82, 0.23], "Te70": [5.97, 10.67, 1.78], "Te73": [4.69, 7.29, 2.16], "Te77": [1.04, 9.32, 7.43], "Te78": [4.39, 0.43, 11.56], "Te80": [10.06, 10.06, 2.87], "Te83": [8.11, 8.26, 5.02], "Te84": [10.48, 1.51, 0.6], "Te85": [5.67, 2.49, 9.85], "Te86": [4.68, 0.51, 6.71], "Te87": [5.2, 4.96, 5.29], "Te88": [9.87, 9.12, 7.96], "Te89": [7.33, 6.1, 8.27], "Te90": [9.04, 4.57, 5.02], "Te92": [6.74, 2.67, 3.2], "Te94": [0.96, -0.61, 11.54], "Te96": [8.19, 3.73, 11.37], "Te97": [1.73, 8.98, 1.43], "Te99": [5.69, 7.61, 11.18], "C102": [2.75, 2.37, 9.77]}}, {"charge": "+1", "unpaired_electrons": 1, "carriers": "some trapped elsewhere in the film", "formation_energy_in_r2scan_ev": 1.01, "correction_included_in_hse06_ev": 0.06, "bonds_of_the_added_C": "O at 1.22, O at 1.30, O at 1.33 Å", "new_bonds_between_anions": ["O8–C102 at 1.22 Å", "O31–C102 at 1.33 Å", "O45–C102 at 1.30 Å"], "shortest_new_or_shortened_unbridged_contacts_between_the_films_cations": ["Te85–Te96 at 2.94 Å", "Te78–Te85 at 2.99 Å"], "atoms_with_most_spin": [{"atom": "Te85", "spin": 0.5, "from_the_added_atom_angstrom": 3.1, "bonds": "O at 2.19, Te at 2.94, Te at 2.99 Å"}, {"atom": "Te96", "spin": 0.19, "from_the_added_atom_angstrom": 6.0, "bonds": "O at 1.89, O at 2.05, O at 2.18, Te at 2.94 Å"}, {"atom": "O45", "spin": 0.12, "from_the_added_atom_angstrom": 1.3, "bonds": "C at 1.30, Te at 2.19 Å"}], "unpaired_electrons_tried_in_either_method": [1, 3], "starts": {"HSE06": 2, "r²SCAN": 35}, "largest_force_ev_per_angstrom": 0.028, "relaxed_positions_of_atoms_that_moved_over_0.15_angstrom": {"O1": [8.98, 8.42, 3.24], "O3": [8.02, 9.37, 10.88], "O5": [10.54, 8.92, 9.85], "O6": [9.11, 6.68, 5.46], "O8": [1.2, 2.19, 9.38], "O9": [10.27, 5.64, 0.11], "O11": [9.54, 10.11, 1.07], "O13": [7.78, 7.41, 0.08], "O16": [1.14, 3.22, 6.33], "O19": [7.3, 4.74, 0.81], "O24": [8.79, 2.48, 4.4], "O25": [6.09, 0.66, 0.88], "O26": [0.5, 1.18, 0.49], "O28": [0.22, 5.31, 7.52], "O29": [3.73, 11.06, 4.81], "O30": [7.97, 4.9, 3.66], "O31": [2.64, 0.96, 10.49], "O32": [7.05, 7.88, 7.5], "O35": [6.36, 5.15, 6.75], "O36": [5.44, 9.28, 0.44], "O38": [11.4, 7.94, 7.28], "O39": [9.3, 9.46, 5.73], "O40": [3.8, 3.87, 5.92], "O41": [5.97, 10.22, 6.4], "O42": [0.41, 4.97, 10.43], "O43": [11.26, 10.38, 7.73], "O44": [6.3, 0.89, 3.61], "O45": [3.16, 3.07, 9.91], "O47": [3.66, 1.88, 0.86], "O49": [6.11, 10.21, 9.27], "O52": [4.95, 3.22, 2.79], "O53": [6.24, 3.14, 5.02], "O54": [8.68, 6.99, 9.71], "O56": [3.84, 10.57, 7.71], "O57": [3.99, 5.6, 2.53], "O59": [5.98, 6.0, 9.46], "O63": [6.57, 6.87, 2.41], "O64": [2.96, 1.37, 7.15], "O67": [11.01, 0.89, 5.14], "Te69": [-0.06, 4.94, 0.21], "Te73": [4.71, 7.28, 2.15], "Te77": [1.05, 9.36, 7.43], "Te78": [4.32, 0.41, 11.72], "Te83": [8.15, 8.23, 4.99], "Te85": [5.31, 2.74, 10.13], "Te86": [4.65, 0.55, 6.81], "Te88": [9.88, 9.14, 7.98], "Te89": [7.36, 6.15, 8.27], "Te90": [9.08, 4.64, 5.12], "Te92": [6.85, 2.68, 3.3], "Te94": [0.99, -0.57, 11.53], "Te96": [7.92, 3.51, 11.24], "Te99": [5.66, 7.65, 11.18], "C102": [2.3, 2.1, 9.9]}}, {"charge": "0", "unpaired_electrons": 0, "carriers": "some trapped elsewhere in the film", "lowest_of_the_charges_tried_at_fermi_levels": "above 1.40 eV and below 2.59 eV", "formation_energy_in_r2scan_ev": 1.76, "bonds_of_the_added_C": "O at 1.23, O at 1.25, O at 1.38 Å", "new_bonds_between_anions": ["O8–C102 at 1.23 Å", "O31–C102 at 1.38 Å", "O45–C102 at 1.25 Å"], "shortest_new_or_shortened_unbridged_contacts_between_the_films_cations": ["Te85–Te96 at 2.81 Å", "Te78–Te85 at 2.86 Å"], "trapped_pairs": [{"what": "a pair of electrons", "mainly_on": [{"atom": "Te85", "share": 0.56, "from_the_added_atom_angstrom": 3.3, "bonds": "O at 2.48, Te at 2.81, Te at 2.86 Å"}]}], "other_minima": [{"uncorrected_energy_over_this_in_hse06_ev": 0.12, "unpaired_electrons": 0}, {"uncorrected_energy_over_this_in_hse06_ev": 0.24, "unpaired_electrons": 0}], "unpaired_electrons_tried_in_either_method": [0, 2], "starts": {"HSE06": 4, "r²SCAN": 43}, "largest_force_ev_per_angstrom": 0.032, "relaxed_positions_of_atoms_that_moved_over_0.15_angstrom": {"O1": [8.99, 8.42, 3.24], "O2": [10.7, 4.8, 4.22], "O5": [10.53, 8.89, 9.82], "O6": [9.08, 6.69, 5.47], "O8": [1.01, 1.73, 9.38], "O9": [10.35, 5.68, 0.12], "O13": [7.79, 7.41, 0.07], "O19": [7.33, 4.73, 0.82], "O24": [8.78, 2.48, 4.4], "O25": [6.15, 0.76, 0.89], "O26": [0.51, 1.2, 0.47], "O28": [0.19, 5.29, 7.5], "O29": [3.76, 11.07, 4.82], "O30": [7.94, 4.91, 3.69], "O31": [2.58, 0.87, 10.65], "O32": [7.04, 7.88, 7.48], "O33": [2.47, 10.72, -0.13], "O34": [8.92, -0.13, 3.75], "O35": [6.38, 5.15, 6.7], "O36": [5.44, 9.37, 0.36], "O38": [11.39, 7.91, 7.27], "O39": [9.27, 9.46, 5.71], "O40": [3.8, 3.85, 5.93], "O41": [5.95, 10.23, 6.41], "O42": [0.42, 4.92, 10.39], "O43": [11.23, 10.35, 7.68], "O44": [6.3, 0.91, 3.6], "O45": [2.84, 2.93, 9.81], "O47": [3.63, 1.85, 0.98], "O48": [1.81, 7.28, -0.04], "O49": [6.1, 10.19, 9.28], "O52": [4.99, 3.3, 2.74], "O53": [6.22, 3.13, 5.0], "O54": [8.68, 6.96, 9.7], "O56": [3.82, 10.56, 7.72], "O57": [3.96, 5.65, 2.5], "O59": [5.99, 5.99, 9.43], "O63": [6.58, 6.88, 2.41], "O64": [2.95, 1.35, 7.15], "O67": [10.98, 0.88, 5.13], "Te69": [-0.03, 4.93, 0.2], "Te70": [6.01, 10.74, 1.82], "Te77": [1.04, 9.34, 7.45], "Te78": [4.4, 0.56, 11.74], "Te83": [8.12, 8.24, 4.97], "Te85": [5.24, 2.96, 10.43], "Te86": [4.65, 0.55, 6.83], "Te87": [5.2, 4.89, 5.26], "Te88": [9.86, 9.11, 7.95], "Te89": [7.37, 6.15, 8.24], "Te90": [9.07, 4.67, 5.13], "Te92": [6.87, 2.7, 3.28], "Te94": [1.03, -0.56, 11.52], "Te96": [7.9, 3.44, 11.23], "Te99": [5.65, 7.68, 11.17], "C102": [2.11, 1.92, 9.89]}}, {"charge": "−1", "unpaired_electrons": 1, "carriers": "some trapped elsewhere in the film", "formation_energy_in_r2scan_ev": 4.17, "correction_included_in_hse06_ev": 0.14, "bonds_of_the_added_C": "O at 1.22, O at 1.26, O at 1.40 Å", "new_bonds_between_anions": ["O8–C102 at 1.22 Å", "O31–C102 at 1.40 Å", "O45–C102 at 1.26 Å"], "shortest_new_or_shortened_unbridged_contacts_between_the_films_cations": ["Te78–Te85 at 2.69 Å", "Te85–Te96 at 3.11 Å"], "atoms_with_most_spin": [{"atom": "Te96", "spin": 0.43, "from_the_added_atom_angstrom": 6.0, "bonds": "O at 1.91, O at 2.07, O at 2.20, Te at 3.11 Å"}, {"atom": "Te85", "spin": 0.24, "from_the_added_atom_angstrom": 3.4, "bonds": "Te at 2.69, Te at 3.11 Å"}], "trapped_pairs": [{"what": "a pair of electrons", "mainly_on": [{"atom": "Te85", "share": 0.67, "from_the_added_atom_angstrom": 3.4, "bonds": "Te at 2.69, Te at 3.11 Å"}]}], "other_minima": [{"uncorrected_energy_over_this_in_hse06_ev": 0.06, "unpaired_electrons": 1}, {"uncorrected_energy_over_this_in_hse06_ev": 0.2, "unpaired_electrons": 1}], "unpaired_electrons_tried_in_either_method": [1], "starts": {"HSE06": 3, "r²SCAN": 47}, "largest_force_ev_per_angstrom": 0.043, "relaxed_positions_of_atoms_that_moved_over_0.15_angstrom": {"O1": [8.91, 8.5, 3.18], "O6": [9.09, 6.72, 5.37], "O7": [1.95, 7.93, 6.45], "O8": [1.32, 2.34, 9.47], "O9": [10.33, 5.7, 0.13], "O10": [5.01, 6.61, -0.01], "O13": [7.76, 7.45, 0.06], "O21": [0.1, 9.67, 0.54], "O22": [8.48, 2.48, 0.09], "O24": [9.0, 2.54, 4.37], "O25": [6.15, 0.61, 0.69], "O29": [3.82, 11.08, 4.83], "O30": [8.05, 4.86, 3.52], "O31": [2.28, 0.89, 10.84], "O32": [7.07, 7.88, 7.44], "O33": [2.28, 10.62, 0.06], "O35": [6.42, 5.13, 6.65], "O36": [5.37, 9.27, 0.33], "O37": [9.71, 2.45, 6.93], "O38": [11.46, 7.97, 7.25], "O39": [9.32, 9.5, 5.68], "O41": [6.0, 10.26, 6.43], "O42": [0.36, 5.04, 10.38], "O43": [11.27, 10.4, 7.74], "O44": [6.2, 0.9, 3.43], "O45": [2.04, 3.04, 11.46], "O46": [1.23, 10.4, 5.92], "O47": [3.76, 1.75, 1.01], "O49": [6.08, 10.17, 9.28], "O52": [4.99, 3.31, 2.68], "O53": [6.3, 3.12, 4.9], "O54": [8.63, 6.96, 9.7], "O55": [5.0, 7.68, 4.01], "O56": [3.83, 10.55, 7.69], "O57": [3.9, 5.58, 2.41], "O59": [5.95, 5.99, 9.34], "O60": [3.81, 7.86, 10.33], "O63": [6.54, 6.79, 2.36], "O64": [2.99, 1.38, 7.18], "O65": [0.28, 8.3, 2.69], "Te69": [-0.02, 4.97, 0.17], "Te70": [5.97, 10.65, 1.69], "Te72": [8.16, 6.25, 1.52], "Te73": [4.68, 7.22, 2.1], "Te76": [11.47, 5.86, 8.92], "Te77": [1.12, 9.37, 7.49], "Te78": [4.3, 0.45, 11.63], "Te79": [3.71, 3.74, 1.3], "Te80": [9.97, 10.08, 2.68], "Te83": [8.14, 8.26, 4.97], "Te85": [5.24, 2.49, 10.15], "Te86": [4.68, 0.58, 6.87], "Te87": [5.21, 4.9, 5.22], "Te88": [9.9, 9.16, 7.93], "Te89": [7.37, 6.14, 8.2], "Te90": [9.09, 4.54, 5.03], "Te92": [6.76, 2.68, 3.13], "Te94": [0.85, -0.61, 11.72], "Te96": [8.0, 3.59, 11.1], "Te98": [5.4, 9.21, 7.85], "Te99": [5.64, 7.62, 11.1], "Te100": [2.61, 6.37, 10.56], "C102": [1.85, 2.18, 10.56]}}, {"charge": "−2", "unpaired_electrons": 0, "carriers": "some trapped elsewhere in the film", "lowest_of_the_charges_tried_at_fermi_levels": "above 2.59 eV", "formation_energy_in_r2scan_ev": 5.96, "correction_included_in_hse06_ev": 0.25, "bonds_of_the_added_C": "O at 1.23, O at 1.29, O at 1.33 Å", "new_bonds_between_anions": ["O8–C102 at 1.23 Å", "O31–C102 at 1.33 Å", "O45–C102 at 1.29 Å"], "shortest_new_or_shortened_unbridged_contacts_between_the_films_cations": ["Te78–Te85 at 2.65 Å", "Te85–Te96 at 2.85 Å"], "trapped_pairs": [{"what": "a pair of electrons", "mainly_on": [{"atom": "Te85", "share": 0.48, "from_the_added_atom_angstrom": 3.4, "bonds": "Te at 2.65, Te at 2.85 Å"}]}, {"what": "a pair of electrons", "mainly_on": [{"atom": "Te78", "share": 0.53, "from_the_added_atom_angstrom": 3.3, "bonds": "O at 1.98, Te at 2.65 Å"}]}], "other_minima": [{"uncorrected_energy_over_this_in_hse06_ev": 0.3, "unpaired_electrons": 0}, {"uncorrected_energy_over_this_in_hse06_ev": 0.43, "unpaired_electrons": 0}], "unpaired_electrons_tried_in_either_method": [0], "starts": {"HSE06": 3, "r²SCAN": 26}, "largest_force_ev_per_angstrom": 0.026, "relaxed_positions_of_atoms_that_moved_over_0.15_angstrom": {"O5": [10.52, 8.91, 9.83], "O6": [8.93, 6.72, 5.44], "O8": [2.22, 3.07, 9.57], "O9": [10.16, 5.67, 0.08], "O11": [9.19, 10.03, 1.01], "O13": [7.68, 7.49, 0.02], "O15": [9.93, 0.25, 11.26], "O16": [1.14, 3.17, 6.36], "O17": [2.24, 3.36, 2.45], "O18": [9.05, -0.4, 8.83], "O21": [0.06, 9.78, 0.5], "O22": [8.35, 2.58, 0.05], "O25": [6.62, 0.76, 1.49], "O26": [0.16, 1.18, 0.88], "O28": [0.28, 5.28, 7.52], "O29": [3.68, 10.98, 4.82], "O31": [1.41, 1.29, 10.57], "O32": [7.01, 7.89, 7.48], "O33": [2.21, 10.86, -0.07], "O35": [6.33, 5.06, 6.79], "O36": [5.59, 9.47, 0.42], "O38": [11.38, 7.96, 7.26], "O39": [9.3, 9.55, 5.78], "O41": [5.93, 10.17, 6.37], "O42": [0.27, 4.99, 10.4], "O43": [11.26, 10.39, 7.75], "O44": [6.16, 0.79, 3.96], "O45": [1.9, 3.13, 11.77], "O46": [1.17, 10.39, 5.92], "O47": [3.85, 1.78, 0.81], "O48": [1.72, 7.33, -0.07], "O49": [6.09, 10.31, 9.18], "O50": [10.83, 2.74, 11.54], "O53": [6.42, 3.2, 4.9], "O54": [8.7, 6.97, 9.67], "O56": [3.81, 10.54, 7.67], "O59": [6.08, 5.96, 9.45], "O63": [6.6, 6.9, 2.44], "O64": [3.01, 1.36, 7.13], "Te69": [-0.12, 5.03, 0.18], "Te70": [6.03, 10.56, 2.1], "Te72": [8.14, 6.27, 1.51], "Te77": [1.05, 9.34, 7.48], "Te78": [4.56, 0.71, 11.29], "Te79": [3.69, 3.65, 1.3], "Te83": [8.16, 8.32, 4.96], "Te84": [10.24, 1.79, 0.63], "Te85": [5.21, 3.02, 10.15], "Te86": [4.67, 0.5, 6.77], "Te88": [9.85, 9.18, 7.95], "Te89": [7.39, 6.15, 8.19], "Te94": [0.75, -0.34, 11.68], "Te96": [7.82, 3.65, 11.08], "Te97": [1.67, 9.26, 1.31], "C102": [1.87, 2.53, 10.62]}}]}